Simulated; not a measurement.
{"case": "H as an interstitial at the interface of SiO₂ on Si(111), graded model", "method": "The results below are calculated by density functional theory, and not measured. Each follows the name of its functional. The learned potential PET-MAD relaxed 320 starting structures. From its lowest, the roomiest holes and displacements of the best, r²SCAN in our DFT code (PAW, 500 eV, Gaussian smearing of 0.1 eV) relaxed 44 to 0.02 eV/Å on a shifted 3×3 k-mesh, and gave the listed sites' values on 6×6. The slab has a dipole correction. Its two ends are held, at the distance that PET-MAD's relaxation or else the clean cell gave, unless r²SCAN's stress across it was over 0.3 GPa and so reset that. HSE06, also in our DFT code, ran on the whole cell at r²SCAN's structures. Its value is its difference from r²SCAN on 3×3, added to r²SCAN's. Taking that on 2×2 instead moves the energies and shifts that are given by up to 0.04 eV. For the lower density, only each region's lowest site, and any undistorted rival of a distorted one, were relaxed again by r²SCAN in a wider cell, with spin where they had it and values on 3×3. The meshes leave a change of under about 0.03 eV between the densities unresolved. A site has spin only where a moment is given, but HSE06 also allows it on the others that have no wide gap. Nothing has spin–orbit coupling.", "check_against_measurements": "This method failed its check against measurements: at Si/SiO₂, r²SCAN missed six segregation energies from silicon's interior by 0.46 eV (root mean square), binding all five donors and acceptors 0.4 to 0.5 eV too weakly, and HSE06 did no better. Four energies that involve the oxide's interior put the dopant 2.5 to 4.6 eV too high there, and five potential steps missed measured changes in the band offset, mostly at unknown densities of dopant, by 1.06 eV, against 0.64 eV for guessing no change. No measurement tested the offsets themselves, which site is lowest, or any interface but SiO₂ on Si and on SiC.", "numerical_checks": "In 13 cases at insulators, r²SCAN single points in VASP came within 0.06 eV of our DFT code's for one segregation energy each and any shift, and a finer k-mesh moved those by up to 0.03 eV. A longer search found one lower site for that energy, of N by 0.18 eV, and a form of Se in Si that only a dense sheet can take.", "limits": "This is one ordered interface at 0 K, with one dopant atom in each cell. It has no steps, dislocations, vacancies, clusters or second phases, which can dominate a real sample, and nothing tests whether so much of the dopant would dissolve.", "interface": "Calculated figures here are r²SCAN's, unless another method is named. The slab has 31 Å of Si(111), at r²SCAN's lattice constant (a = 5.444 Å), under 14 Å of SiO₂. The oxide is one small network of SiO₄ tetrahedra, of about 2.1 g/cm³ on average, which stands in for the glass but repeats with the cell. The middle of its widest cage is about 3.1 Å from the nearest atom. No bond dangles, and hydrogen closes both outer faces. The cell has four Si atoms that bond both to O and to the semiconductor, with which they are counted. They lie over 2.3 Å of height, and of them two have one O neighbour and two have three O neighbours. One O atom bridges two of them. It is from 256 networks that were annealed by switching bonds under a model of springs. Of the denser ones with this bonding, the learned potential PET-MAD picked and annealed four of low energy, and r²SCAN's energies chose among those. A real interface has many local structures, and this is only one. It was relaxed in r²SCAN with its top free, and its outer atoms at both ends are held from then on. Two dozen coolings of 3 ps with PET-MAD, which began at 700 to 1900 K, all returned to it.", "definitions": "The segregation energy is that of the cell with H on the lowest site found at the interface, less that with it on the lowest found in one side's interior, both as an interstitial. It is negative where the dopant prefers the interface, which reaches from about 3.8 Å under the boundary to 3.1 Å over it. The boundary is the height at which Si, below, meets SiO₂. The energies in sites count from that lowest site at the interface. Every cell is neutral and has one dopant, so in an interior too the dopants form a sheet. Its carriers can pass to the other side, 1 to 2 nm away, so that reference isn't a bulk crystal's at a set Fermi level. The shift, or potential step, is the rise that the dopant gives to the bands of SiO₂ against those of Si, from the electrostatic potential at each side's deep atoms. H was also tried in place of O or Si, with DFT only where the potential put that near the lowest. Sites that replace different atoms are compared at the chemical potentials that the crystals Si and SiO₂ set, which is the oxygen-poor limit, with silica or germania in the quartz form.", "warnings": ["Some of these results are doubtful; see the notes after them."], "dopant_density_in_1e14_per_cm2": 1.95, "segregation_energy_eV": {"from the interior of Si": {"r2SCAN": -0.15, "HSE06": -0.16}, "from the interior of SiO₂": {"r2SCAN": null, "HSE06": null}}, "potential_step_eV": {"r2SCAN": -0.56, "HSE06": -0.53}, "lowest_site_at_the_interface": {"relaxed_in": "r2SCAN", "place": "the interface", "sort": "as an interstitial", "height_over_the_boundary_A": -1.9, "neighbours": "2 Si at 1.56 to 1.72 Å"}, "partition_energy_eV": {"inside SiO₂ less inside Si": {"r2SCAN": null, "HSE06": null}}, "at_a_lower_density_in_r2SCAN": {"dopant_density_in_1e14_per_cm2": 0.65, "segregation_energy_eV": {"from the interior of Si": -0.16, "from the interior of SiO₂": null}, "potential_step_eV": -0.3, "neighbours_at_the_interface": "2 Si at 1.60 to 1.66 Å"}, "over_all_sorts_of_site_in_r2SCAN": {"lowest_sort": {"at the interface": "in place of O", "inside Si": "as an interstitial"}, "segregation_energy_eV": {"from the interior of Si": -0.91}, "potential_step_eV": -0.21}, "sites": [{"relaxed_in": "r2SCAN", "place": "the interior of Si", "sort": "as an interstitial", "height_over_the_boundary_A": -14.8, "neighbours": "2 Si at 1.60 Å", "counts_as_the_interface": false, "energy_eV": {"r2SCAN": 0.15, "HSE06": 0.16}}, {"relaxed_in": "r2SCAN", "place": "the interior of Si", "sort": "as an interstitial", "height_over_the_boundary_A": -14.3, "neighbours": "3 Si at 1.71 to 1.97 Å", "counts_as_the_interface": false, "energy_eV": {"r2SCAN": 0.26}}, {"relaxed_in": "r2SCAN", "place": "the interface", "sort": "as an interstitial", "height_over_the_boundary_A": -2.5, "neighbours": "2 Si at 1.55 to 1.67 Å", "counts_as_the_interface": true, "energy_eV": {"r2SCAN": 0.17}, "potential_step_eV": {"r2SCAN": -0.6}}, {"relaxed_in": "r2SCAN", "place": "the interface", "sort": "as an interstitial", "height_over_the_boundary_A": -2.4, "neighbours": "2 Si at 1.56 to 1.66 Å", "counts_as_the_interface": true, "energy_eV": {"r2SCAN": 0.12, "HSE06": 0.11}, "potential_step_eV": {"r2SCAN": -0.61, "HSE06": -0.59}}, {"relaxed_in": "r2SCAN", "place": "the interface", "sort": "as an interstitial", "height_over_the_boundary_A": -2.3, "neighbours": "2 Si at 1.56 to 1.68 Å", "counts_as_the_interface": true, "energy_eV": {"r2SCAN": 0.12}, "potential_step_eV": {"r2SCAN": -0.63}}, {"relaxed_in": "r2SCAN", "place": "the interface", "sort": "as an interstitial", "height_over_the_boundary_A": -1.9, "neighbours": "2 Si at 1.56 to 1.72 Å", "counts_as_the_interface": true, "energy_eV": {"r2SCAN": 0.0, "HSE06": 0.0}, "potential_step_eV": {"r2SCAN": -0.56, "HSE06": -0.53}}, {"relaxed_in": "r2SCAN", "place": "the interface", "sort": "in place of O", "height_over_the_boundary_A": 0.3, "neighbours": "1 Si at 1.48 Å", "replaces_atom": 125, "moved_off_that_site_A": 0.4, "moment_muB": {"r2SCAN": 1.0}, "counts_as_the_interface": true, "energy_eV": {"r2SCAN": -0.76, "HSE06": -0.84}, "potential_step_eV": {"r2SCAN": -0.21, "HSE06": -0.2}}, {"relaxed_in": "r2SCAN", "place": "the interior of SiO₂", "sort": "as an interstitial", "height_over_the_boundary_A": 6.5, "neighbours": "none within bonding distance", "moment_muB": {"r2SCAN": 1.0}, "counts_as_the_interface": false, "energy_eV": {"r2SCAN": 0.7, "HSE06": 0.64}}, {"relaxed_in": "r2SCAN", "place": "the interior of SiO₂", "sort": "in place of O", "height_over_the_boundary_A": 6.9, "neighbours": "1 Si at 1.47 Å", "replaces_atom": 130, "moved_off_that_site_A": 0.7, "moment_muB": {"r2SCAN": 1.0}, "counts_as_the_interface": false, "energy_eV": {"r2SCAN": 0.67}}, {"relaxed_in": "r2SCAN", "place": "the interior of SiO₂", "sort": "in place of O", "height_over_the_boundary_A": 7.7, "neighbours": "1 Si at 1.45 Å", "replaces_atom": 131, "moved_off_that_site_A": 1.3, "largest_move_of_another_atom_A": 0.7, "moment_muB": {"r2SCAN": 1.0}, "counts_as_the_interface": false, "energy_eV": {"r2SCAN": 0.62}}], "change_in_an_electrons_potential_energy": {"about": "In r²SCAN, with the dopant on that lowest site: the median over the other atoms in slices of 4 Å, against the deep atoms of Si.", "height_over_the_boundary_A": [-31, -26, -22, -18, -14, -9, -5, -2, 2, 6, 9, 13], "eV": [0.0, 0.01, 0.0, -0.01, -0.03, -0.1, -0.2, -0.39, -0.54, -0.56, -0.55, -0.56]}, "why_null": ["For r²SCAN's segregation energy from SiO₂, HSE06's segregation energy from SiO₂, r²SCAN's partition energy, HSE06's partition energy and the lower density's energy from SiO₂: such values for the interior of SiO₂ missed measurements by 2.5 eV or more, so the calculated energies in the oxide are given only in sites."], "structures": {"about": "Cartesian positions in Å, both relaxed in r²SCAN. The doped one has the lowest site at the interface, and began from PET-MAD's relaxed structure. Atoms count from 1.", "cell": [[7.6995, 0.0, 0.0], [-3.8497, 6.668, 0.0], [0.0, 0.0, 60.2176]], "boundary_z": 38.9, "held_atoms": [73, 74, 75, 76, 77, 78, 79, 80, 81, 82, 83, 84, 88, 96, 98, 102, 103, 104, 105, 108, 119, 133, 134, 135], "clean": ["Si 3.789 2.244 37.041", "Si -1.295 5.736 52.048", "Si -1.685 6.192 42.658", "Si 0.857 3.783 44.767", "Si 0.052 4.453 36.279", "Si 3.838 4.460 36.265", "Si 5.787 1.191 36.308", "Si 1.938 1.031 36.270", "Si 0.026 4.449 33.906", "Si 3.858 4.452 33.897", "Si 5.790 1.135 33.926", "Si 1.940 1.076 33.901", "Si 3.856 2.221 33.125", "Si 1.939 5.578 33.122", "Si -1.907 5.536 33.100", "Si 0.024 2.221 33.125", "Si 3.861 2.222 30.768", "Si 1.938 5.566 30.765", "Si -1.909 5.547 30.750", "Si 0.017 2.223 30.769", "Si 0.015 0.002 29.978", "Si 1.938 3.340 29.984", "Si -1.912 3.325 29.975", "Si 3.861 0.002 29.975", "Si 0.012 0.001 27.621", "Si 1.936 3.336 27.625", "Si -1.913 3.329 27.619", "Si 3.861 0.001 27.619", "Si 0.010 4.445 26.836", "Si 3.861 4.446 26.837", "Si 5.786 1.109 26.831", "Si 1.935 1.114 26.836", "Si 0.009 4.445 24.479", "Si 3.859 4.445 24.479", "Si 5.784 1.110 24.475", "Si 1.934 1.113 24.479", "Si 3.859 2.223 23.692", "Si 1.934 5.556 23.692", "Si -1.916 5.558 23.694", "Si 0.009 2.223 23.692", "Si 3.858 2.223 21.335", "Si 1.933 5.556 21.335", "Si -1.917 5.557 21.336", "Si 0.008 2.223 21.335", "Si 0.007 0.001 20.550", "Si 1.932 3.334 20.549", "Si -1.918 3.335 20.550", "Si 3.857 0.001 20.550", "Si 0.006 0.000 18.193", "Si 1.931 3.334 18.192", "Si -1.919 3.335 18.193", "Si 3.855 0.001 18.193", "Si 0.005 4.446 17.407", "Si 3.855 4.446 17.407", "Si 5.780 1.112 17.407", "Si 1.930 1.112 17.407", "Si 0.004 4.446 15.050", "Si 3.853 4.446 15.050", "Si 5.778 1.112 15.050", "Si 1.928 1.112 15.050", "Si 3.853 2.223 14.264", "Si 1.928 5.557 14.264", "Si -1.922 5.557 14.264", "Si 0.003 2.223 14.264", "Si 3.851 2.223 11.908", "Si 1.926 5.557 11.908", "Si -1.923 5.557 11.908", "Si 0.001 2.223 11.908", "Si -3.849 6.669 11.122", "Si 1.926 3.335 11.122", "Si -1.924 3.335 11.122", "Si 0.001 6.669 11.122", "Si 0.000 0.000 8.771", "Si 1.925 3.334 8.771", "Si -1.925 3.334 8.771", "Si 3.850 0.000 8.771", "Si 0.000 4.445 7.985", "Si 3.850 4.445 7.985", "Si 5.775 1.111 7.985", "Si 1.925 1.111 7.985", "H 0.000 4.445 6.500", "H 3.850 4.445 6.500", "H 5.775 1.111 6.500", "H 1.925 1.111 6.500", "Si -1.904 5.469 37.110", "Si 3.105 3.646 46.582", "Si 1.947 5.629 37.051", "Si 0.080 0.818 52.317", "Si -2.746 5.653 45.387", "Si -0.093 1.109 43.765", "Si 3.566 2.228 39.372", "Si 1.337 6.177 42.765", "Si 0.084 2.233 37.060", "Si -0.803 4.765 47.230", "Si 5.786 0.023 39.936", "Si 1.693 5.577 51.479", "Si 1.680 5.871 48.412", "Si 5.804 2.817 51.201", "Si 5.242 2.240 48.218", "Si 0.310 2.206 39.399", "Si -1.910 4.358 40.043", "H 4.906 2.483 52.315", "H 0.330 1.313 53.677", "H -1.383 5.410 53.483", "H 1.671 4.153 51.835", "O -0.533 3.471 40.025", "O -1.376 3.331 47.708", "O 0.215 6.229 51.703", "O 5.087 2.383 49.819", "O 5.704 0.724 47.874", "O -1.918 5.229 41.394", "O 1.965 5.642 38.703", "O 1.986 2.980 45.621", "O 3.679 0.086 42.663", "O 2.537 4.843 47.514", "O -1.851 5.404 44.061", "O 4.409 3.483 40.011", "O 1.441 4.862 43.708", "O 2.789 6.329 52.411", "O 1.941 2.199 39.789", "O 1.048 0.706 42.669", "O 3.819 2.529 47.499", "O 0.120 5.420 48.374", "O 1.867 5.801 41.282", "O -1.902 5.364 38.763", "O -1.954 5.821 46.794", "O -0.049 2.699 43.995", "O 4.413 0.911 39.868", "O 6.118 0.715 43.301", "O 4.131 4.284 45.526", "O 0.046 4.585 45.885", "O 2.169 5.783 49.944", "O -0.477 2.026 51.377", "O -1.619 4.412 51.168", "O 1.471 0.231 51.704", "O 7.172 0.895 39.934", "O 0.210 0.306 45.146"], "doped": ["Si 3.860 2.359 37.020", "Si -1.295 5.736 52.049", "Si -1.671 6.144 42.653", "Si 0.860 3.757 44.748", "Si 0.066 4.480 36.193", "Si 3.857 4.528 36.177", "Si 5.789 1.199 36.257", "Si 1.951 1.567 36.021", "Si 0.027 4.483 33.830", "Si 3.874 4.492 33.819", "Si 5.797 1.166 33.864", "Si 1.946 1.181 33.746", "Si 3.892 2.277 33.022", "Si 1.945 5.614 33.057", "Si -1.900 5.595 33.037", "Si 0.000 2.275 33.019", "Si 3.883 2.273 30.668", "Si 1.941 5.609 30.693", "Si -1.905 5.607 30.674", "Si 0.001 2.271 30.665", "Si 0.014 0.045 29.894", "Si 1.941 3.381 29.907", "Si -1.909 3.393 29.871", "Si 3.870 0.048 29.892", "Si 0.013 0.040 27.536", "Si 1.939 3.377 27.544", "Si -1.911 3.379 27.518", "Si 3.866 0.041 27.533", "Si 0.017 4.488 26.744", "Si 3.859 4.487 26.745", "Si 5.788 1.152 26.745", "Si 1.938 1.153 26.754", "Si 0.013 4.481 24.387", "Si 3.858 4.481 24.387", "Si 5.786 1.146 24.387", "Si 1.935 1.147 24.393", "Si 3.859 2.257 23.603", "Si 1.935 5.592 23.597", "Si -1.915 5.592 23.606", "Si 0.011 2.257 23.603", "Si 3.856 2.251 21.244", "Si 1.932 5.585 21.240", "Si -1.918 5.586 21.246", "Si 0.008 2.251 21.244", "Si 0.007 0.028 20.456", "Si 1.931 3.362 20.456", "Si -1.919 3.362 20.458", "Si 3.855 0.028 20.456", "Si 0.005 0.022 18.098", "Si 1.930 3.356 18.097", "Si -1.920 3.356 18.099", "Si 3.854 0.022 18.098", "Si 0.004 4.467 17.311", "Si 3.854 4.467 17.311", "Si 5.779 1.133 17.312", "Si 1.929 1.133 17.310", "Si 0.002 4.461 14.952", "Si 3.852 4.461 14.952", "Si 5.777 1.127 14.953", "Si 1.927 1.127 14.952", "Si 3.852 2.238 14.165", "Si 1.927 5.572 14.165", "Si -1.923 5.571 14.165", "Si 0.002 2.238 14.165", "Si 3.851 2.231 11.807", "Si 1.926 5.565 11.807", "Si -1.924 5.565 11.807", "Si 0.001 2.231 11.807", "Si -3.849 6.676 11.020", "Si 1.925 3.342 11.020", "Si -1.924 3.342 11.019", "Si 0.001 6.676 11.019", "Si 0.000 0.000 8.666", "Si 1.925 3.334 8.666", "Si -1.925 3.334 8.666", "Si 3.850 0.000 8.666", "Si 0.000 4.445 7.881", "Si 3.850 4.445 7.881", "Si 5.775 1.111 7.881", "Si 1.925 1.111 7.881", "H 0.000 4.445 6.396", "H 3.850 4.445 6.396", "H 5.775 1.111 6.396", "H 1.925 1.111 6.396", "Si -1.885 5.261 37.199", "Si 3.112 3.638 46.571", "Si 1.951 5.622 36.993", "Si 0.080 0.818 52.317", "Si -2.733 5.645 45.388", "Si -0.084 1.074 43.730", "Si 3.572 2.131 39.354", "Si 1.346 6.140 42.718", "Si 0.033 2.311 37.043", "Si -0.798 4.746 47.223", "Si 5.791 -0.099 39.855", "Si 1.693 5.577 51.479", "Si 1.686 5.859 48.407", "Si 5.804 2.817 51.201", "Si 5.238 2.231 48.220", "Si 0.319 2.107 39.384", "Si -1.904 4.149 40.164", "H 4.906 2.483 52.315", "H 0.330 1.313 53.677", "H -1.383 5.410 53.483", "H 1.671 4.153 51.835", "O -0.515 3.283 40.179", "O -1.379 3.320 47.711", "O 0.215 6.229 51.703", "O 5.084 2.378 49.822", "O 5.701 0.715 47.875", "O -1.919 5.111 41.448", "O 1.971 5.495 38.646", "O 2.001 2.970 45.602", "O 3.687 0.051 42.598", "O 2.546 4.839 47.502", "O -1.807 5.407 44.084", "O 4.410 3.284 40.171", "O 1.434 4.845 43.690", "O 2.789 6.329 52.411", "O 1.949 2.051 39.753", "O 1.054 0.651 42.638", "O 3.817 2.521 47.497", "O 0.130 5.399 48.365", "O 1.873 5.739 41.240", "O -1.901 5.046 38.818", "O -1.943 5.814 46.796", "O -0.028 2.665 43.964", "O 4.407 0.766 39.725", "O 6.131 0.680 43.247", "O 4.149 4.272 45.521", "O 0.043 4.541 45.877", "O 2.171 5.774 49.942", "O -0.477 2.026 51.377", "O -1.619 4.412 51.168", "O 1.471 0.231 51.704", "O 7.187 0.752 39.807", "O 0.209 0.284 45.122", "H -1.829 6.810 36.987"]}, "notes_on_the_results": {"warnings": ["At the interface r²SCAN puts H 0.76 eV lower in place of O, so the main values aren't those of its lowest site.", "The doped cell has a partly filled band. So its step includes the band bending in Si by any carriers that balance the dopant's charge, and isn't a change in the band offset."]}, "run_times": ["r²SCAN relaxation in our DFT code, 53 runs (137 to 138 atoms): 70 to 805 s each on 16 vCPUs (AMD EPYC).", "search of the dopant's sites with the learned potential PET-MAD (137 atoms): 1,117 s on 16 vCPUs (AMD EPYC).", "r²SCAN single point in our DFT code, 23 runs (2 to 138 atoms): 4 to 227 s each on 16 vCPUs (AMD EPYC).", "r²SCAN single point in our DFT code, 7 runs (137 to 412 atoms): 147 to 383 s each on 32 vCPUs (AMD EPYC).", "HSE06 single point in our DFT code, 9 runs (2 to 138 atoms): 7 to 164 s each on 16 vCPUs (AMD EPYC).", "HSE06 single point in our DFT code, 5 runs (137 to 138 atoms): 170 to 251 s each on 32 vCPUs (AMD EPYC).", "HSE06 single point in our DFT code, 3 runs (137 to 138 atoms): 1,286 to 3,284 s each on 60 vCPUs (Intel Xeon).", "r²SCAN relaxation in our DFT code, 4 runs (411 to 412 atoms): 150 to 1,071 s each on 32 vCPUs (AMD EPYC).", "r²SCAN single point in our DFT code (412 atoms): 399 s on 60 vCPUs (Intel Xeon).", "r²SCAN band edges of a bulk crystal in our DFT code, 2 runs (2 atoms): 4 to 5 s each on 16 vCPUs (AMD EPYC).", "HSE06 band edges of a bulk crystal in our DFT code (2 atoms): 6 s on 16 vCPUs (AMD EPYC)."]}